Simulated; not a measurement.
{"what": "The least recoil energy that knocks GaCl off a surface, as in sputtering and in the ion step of plasma atomic layer etching", "surface": "bare GaAs(110), then modified (added Cl: 8 in the cell, or 5.9 per nm²)", "kick": "It's given to the group GaCl, led by its Ga, along the outward normal. All its atoms get the same velocity, whereas a real collision usually hits one. Of a recoil of the Ga alone, only 66% would be the motion of the group as a whole, so its threshold could be quite different.", "series": "Other records change the material, its ending, the modifier, its coverage, the kicked atoms or the angle.", "method": "Born–Oppenheimer molecular dynamics in plane-wave PAW DFT, with r²SCAN in VASP, a cutoff of 400 eV and no dipole correction. It has a shifted 2×2 mesh, Gaussian smearing of 0.08 eV, whose free energy it follows, and the PAW files As, Cl and Ga_d.", "search": "The kicked atoms are given one common velocity, and the rest start still, at 0 K. Velocity Verlet moves them on VASP's forces, with no thermostat and a time step that keeps each move under about 0.1 Å. As bonds stretch, the electrons are solved again from spin-polarised starts, and a lower state is taken. A trial near the threshold then goes back to about where that state became the lower. The energy that it still gains is added to the outward motion of the kicked atoms and their ligands. A trial ends once the leading atom has turned back, or has come clear, with whatever it carries, by 2.5 Å more than the covalent radii's sum and at least 4 Å, or by 0.8 Å less once it's over the whole slab and pulled by under 0.2 eV/Å. One that does neither in 1.6 ps or 700 steps, or that nears the slab's next image, counts as not leaving. One that is clear counts as leaving if it has energy to spare. That is its kinetic energy along the normal, less the binding that remains and the numerical drift of the total energy, of which a hot molecule, or one with atoms that weren't kicked, is charged only its rise's share. The binding comes from the slab and the fragment calculated apart, each neutral and as it stands. Kicks are tried until one that takes it off and one that doesn't lie within 6%. That assumes that a stronger kick never does less, which can fail where the atom runs into others or can take them with it. Where that seemed likely, a weaker kick was tried too.", "limits": "This is one site and one direction, and counts only the first flight. What leaves is taken to be neutral, and the electrons stay in their lowest state that was found. Their total spin is free to change, which a real flight may be too quick for, and would then cost more. There are no vibrations, which would spread the threshold, and no spin–orbit coupling, which would lower it for a heavy open-shell atom. It isn't the ion energy at which sputtering begins, since an ion passes on only part of its energy, and that has to be turned outwards.", "check_against_measurements": "Three thresholds in r²SCAN were checked against electron-beam damage. A threshold's largest part is the energy to free an atom, which was checked by 24 elements' cohesive energies, without zero-point or spin–orbit terms. In r²SCAN those are a mean of 0.36 eV (6%) off, and the differences between elements 0.51 eV (25%), of which 94% have the right sign. The three thresholds meet the marks that were set beforehand, and those differences miss theirs, of 20%. Neither check has a surface of this sort, so it's unchecked.", "slab": "Ga₃₀As₃₀Cl₈, over 135 Å². The slab was cut from the bulk crystal, with 5 atomic layers and a bare, relaxed back. The lowest 2 are held. The modified layer is the lowest, in r²SCAN+rVV10 in our DFT code, of those that learned potentials proposed after 7,250 trial structures. A plasma leaves a layer that is less ordered, and often thicker. Its lattice is r²SCAN+rVV10's, from our DFT code. Its free atoms were relaxed in r²SCAN in VASP, to a largest force of 0.04 eV/Å.", "threshold_in_r²SCAN": {"eV": 4.09, "between_eV": [4.072, 4.296], "found": "where the spare energy vanishes, by interpolation", "the_Ga_leaves_just_above_it_as": "GaCl", "ratio_to_the_frozen_removal_energy": 1.27}, "the_kicked_atoms": {"about": "In r²SCAN, before the kick. Bonds are judged by distance, up to 1.25 times the covalent radii's sum, but none is counted between a compound's cations, and only one for an H on a non-metal. Bader's charges scatter by about 0.1 e between like atoms.", "kicked_mass_Da": 105.2, "depth_of_the_Ga_under_the_highest_atom_Å": 1.95, "bonds_to_the_rest_Å": {"Ga–As": [2.51, 2.52], "Ga–Cl": [2.37]}, "bonds_within_the_group_Å": {"Ga–Cl": [2.15]}, "Bader_charges_e": {"the_kicked_Ga": 1.08, "the_whole_group": 0.52, "mean_of_the_atoms_that_hold_it": {"As": -0.25, "Cl": -0.58}}, "the_slab's_gap_on_these_k_points_eV": 1.78}, "frozen_removal_energy": {"about": "The energy to take the kicked atoms far away with every atom frozen, theirs and the slab's, as single points on the r²SCAN structure. The slab and the free atoms are each neutral, and each the lowest that a few starting spins led to. The other methods start from r²SCAN's electronic states, and only rVV10 has long-range dispersion. Nothing relaxes, so it's more than a desorption energy.", "eV": {"r²SCAN": 3.23, "r²SCAN+rVV10": 3.48, "PBEsol": 3.3, "RPBE": 2.34, "HSE06": 3.2}, "the_methods": "agree that it costs energy", "spread_eV": 1.14, "spread_%_of_r²SCAN's": 35.4, "moments_in_r²SCAN_μB": {"free GaCl": 0, "the slab that is left": 0.0}}, "trials_in_r²SCAN": [{"kick_eV": 4.072, "outcome": "GaCl comes clear, but would fall back", "after_fs": 292, "steps_calculated": 70, "highest_rise_of_the_group's_centre_Å": 3.27, "binding_that_remains_eV": 0.09, "spare_eV": -0.02, "gained_by_changes_of_spin_state_eV": 0.03, "drift_of_the_total_energy_%_of_the_kick": 3.1}, {"kick_eV": 4.296, "outcome": "GaCl leaves", "after_fs": 227, "steps_calculated": 56, "highest_rise_of_the_group's_centre_Å": 3.23, "kinetic_energy_along_the_normal_eV": 0.44, "binding_that_remains_eV": 0.09, "spare_eV": 0.23, "gained_by_changes_of_spin_state_eV": 0.04, "drift_of_the_total_energy_%_of_the_kick": 2.8}, {"kick_eV": 4.828, "outcome": "GaCl leaves", "after_fs": 191, "steps_calculated": 51, "highest_rise_of_the_group's_centre_Å": 3.47, "kinetic_energy_along_the_normal_eV": 1.07, "binding_that_remains_eV": 0.1, "spare_eV": 0.84, "gained_by_changes_of_spin_state_eV": 0.02, "drift_of_the_total_energy_%_of_the_kick": 2.6}], "the_slowest_flight_that_left": {"about": "In r²SCAN, after the kick of 4.296 eV. The rise, the kinetic energy and the pull are along the normal, for the centre of mass of the kicked atoms with any ligands that hung on them, less any that have broken away. Their moment is that within the PAW spheres, which hold only part of it.", "columns": ["fs", "rise_Å", "kinetic_energy_eV", "the_cell's_potential_energy_eV", "pull_back_eV_per_Å", "moment_μB"], "rows": [[21.09, 0.58, 3.61, 0.69, 2.16, 0.0], [42.07, 1.07, 2.43, 1.74, 2.42, 0.0], [66.58, 1.52, 1.4, 2.59, 1.98, 0.0], [102.31, 2.01, 0.75, 3.03, 0.88, 0.16], [151.43, 2.52, 0.53, 3.26, 0.16, 0.0], [205.01, 3.03, 0.46, 3.3, 0.14, 0.0]], "hardest_pull_eV_per_Å": 2.55, "at_a_rise_of_Å": 0.91, "as_GaCl_comes_clear": {"angle_from_the_normal_deg": 26, "kinetic_energy_of_its_sideways_motion_eV": 0.1, "kinetic_energy_of_its_rotation_and_vibration_eV": 0.2, "kinetic_energy_of_the_slab_eV": 0.45, "largest_move_of_an_atom_of_the_slab_Å": 0.58}}, "tests_of_the_method": {"The frozen removal energy in r²SCAN on a Γ-centred 3×3 mesh": {"eV": 3.23, "difference_eV": -0.01, "difference_%": -0.2}}, "structure": {"about": "In Å, with atoms counted from 0.", "cell": [[11.98, 0.0, 0.0], [0.0, 11.295, 0.0], [0.0, 0.0, 25.5]], "symbols": ["Ga", "Ga", "Ga", "Ga", "Ga", "Ga", "As", "As", "As", "As", "As", "As", "Ga", "Ga", "Ga", "Ga", "Ga", "Ga", "As", "As", "As", "As", "As", "As", "Ga", "Ga", "Ga", "As", "As", "As", "Ga", "Ga", "Ga", "As", "As", "As", "Ga", "Ga", "Ga", "As", "As", "As", "Ga", "Ga", "Ga", "As", "As", "As", "Ga", "Ga", "Ga", "As", "As", "As", "Ga", "Ga", "Ga", "As", "As", "As", "Cl", "Cl", "Cl", "Cl", "Cl", "Cl", "Cl", "Cl"], "positions": [[7.987, 0.396, 2.671], [7.987, 6.044, 2.671], [0.0, 0.397, 2.671], [0.0, 6.044, 2.671], [3.993, 0.396, 2.671], [3.993, 6.044, 2.671], [9.984, 1.584, 2.0], [9.984, 7.231, 2.0], [1.997, 1.584, 2.0], [1.997, 7.231, 2.0], [5.99, 1.583, 2.001], [5.99, 7.231, 2.0], [9.984, 2.787, 4.159], [9.984, 8.434, 4.158], [1.996, 2.787, 4.159], [1.997, 8.434, 4.158], [5.99, 2.787, 4.159], [5.99, 8.434, 4.159], [0.0, 4.211, 4.239], [0.0, 9.858, 4.238], [3.993, 4.21, 4.238], [3.994, 9.858, 4.238], [7.987, 4.21, 4.238], [7.987, 9.858, 4.238], [0.001, 5.651, 6.279], [4.021, 5.577, 6.279], [7.942, 5.654, 6.259], [2.024, 7.015, 6.175], [5.968, 7.091, 6.256], [9.974, 7.078, 6.242], [2.0, 8.357, 8.181], [5.988, 8.363, 8.394], [9.91, 8.594, 8.176], [3.993, 9.817, 8.284], [7.911, 9.937, 8.269], [0.068, 9.845, 8.301], [4.174, 0.117, 10.14], [7.803, -5.547, 10.239], [1.625, 3.425, 11.582], [5.996, 1.628, 10.596], [12.257, 5.26, 10.535], [2.032, 1.343, 10.219], [0.001, 0.004, 6.279], [4.02, -0.071, 6.279], [7.942, 0.006, 6.259], [2.024, 1.367, 6.175], [5.968, 1.444, 6.256], [9.974, 1.43, 6.242], [2.0, 2.71, 8.181], [5.988, 2.715, 8.394], [9.91, 2.946, 8.176], [3.993, 4.17, 8.284], [7.911, 4.29, 8.269], [0.068, 4.197, 8.301], [4.174, -5.531, 10.14], [7.803, -11.195, 10.24], [1.625, -2.223, 11.582], [5.996, -4.02, 10.596], [12.257, -0.388, 10.534], [2.032, -4.304, 10.219], [-2.256, 1.647, 10.05], [0.875, -2.703, 13.536], [8.547, -0.99, 11.951], [3.79, -1.338, 11.975], [3.79, 4.309, 11.975], [0.875, 2.944, 13.536], [8.547, 4.658, 11.951], [-2.256, 7.294, 10.049]], "held_atoms": [0, 1, 2, 3, 4, 5, 6, 7, 8, 9, 10, 11, 12, 13, 14, 15, 16, 17, 18, 19, 20, 21, 22, 23], "kicked_atoms": [38, 65], "direction_of_the_kick": [0, 0, 1], "moves_of_over_0.2_Å_by_the_end_of_the_trial_at_4.296_eV": {"Ga 36": [-0.18, 0.03, 0.08], "Ga 38": [-0.48, 0.56, 3.31], "As 40": [-0.16, 0.33, -0.01], "As 41": [-0.14, -0.07, 0.53], "As 45": [-0.03, 0.16, 0.21], "Ga 48": [0.01, -0.08, 0.47], "As 51": [-0.08, -0.02, 0.2], "Ga 54": [0.07, -0.21, 0.36], "Cl 64": [0.38, 0.25, 0.37], "Cl 65": [1.58, 0.68, 3.09]}}, "run_times": ["r²SCAN relaxation in VASP (68 atoms): 1,047 s on 32 vCPUs (AMD EPYC).", "single point in VASP (r²SCAN), 7 runs (66 to 68 atoms): 212 to 1,494 s each on 32 vCPUs (AMD EPYC, Intel Xeon).", "single points of a free atom or molecule in VASP, in several spin states (r²SCAN), 4 runs (2 atoms): 63 to 112 s each on 16 vCPUs (AMD EPYC, Intel Xeon).", "a leg of a r²SCAN trajectory in VASP, 8 runs (68 atoms): 1,225 to 4,940 s each on 32 vCPUs (AMD EPYC, Intel Xeon).", "single points in VASP (r²SCAN, r²SCAN+rVV10, PBEsol, RPBE), 2 runs (66 to 68 atoms): 485 to 823 s each on 32 vCPUs (AMD EPYC).", "single points of a free atom or molecule in VASP, in several spin states (r²SCAN, r²SCAN+rVV10, PBEsol, RPBE) (2 atoms): 77 s on 16 vCPUs (AMD EPYC).", "r²SCAN single point in VASP, with Bader's charges by critic2 (68 atoms): 259 s on 32 vCPUs (AMD EPYC).", "single points in VASP (r²SCAN, HSE06), 2 runs (66 to 68 atoms): 4,528 to 7,177 s each on 32 vCPUs (AMD EPYC, Intel Xeon).", "single points of a free atom or molecule in VASP, in several spin states (r²SCAN, HSE06) (2 atoms): 98 s on 16 vCPUs (AMD EPYC)."]}